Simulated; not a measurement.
{"formula": "C8H10ClN3O2", "space_group": "P-1", "property": "electric field gradients and quadrupole couplings", "method": {"name": "r²SCAN+rVV10", "program": "dft", "known_error": "In our tests on 74 crystals, 83 quadrupole couplings of various elements lay typically 10% from the measured ones, and within 25% four times in five, though small ones can be far off."}, "notes": ["The gradients are for atoms at rest. Vzz is the tensor's principal value of largest size. A coupling is the size of eQVzz/h, for the isotope's tabulated quadrupole moment Q (Stone, IAEA, INDC(NDS)-0833, 2021). A site's number counts its element's sites in the structure's order.", "Our tests had no ²H, and no ¹⁴N in a molecule. Where water or a CH₃, NH₃ or NH₄ group turns, a measured coupling is an average, and can be far smaller.", "The remaining notes are on the crystal's structure and ground state.", "In a crystal of molecules, the gap in r²SCAN+rVV10 was typically 35 to 45% narrower than by G₀W₀ in our tests."], "values": {"sites": {"C1": {"Vzz_1e21_V_per_m2": 3.22, "asymmetry": 0.23}, "C2": {"Vzz_1e21_V_per_m2": 3.89, "asymmetry": 0.34}, "C3": {"Vzz_1e21_V_per_m2": -3.94, "asymmetry": 0.68}, "C4": {"Vzz_1e21_V_per_m2": 3.64, "asymmetry": 0.2}, "C5": {"Vzz_1e21_V_per_m2": 4.35, "asymmetry": 0.11}, "C6": {"Vzz_1e21_V_per_m2": -3.66, "asymmetry": 0.76}, "C7": {"Vzz_1e21_V_per_m2": 3.45, "asymmetry": 0.15}, "C8": {"Vzz_1e21_V_per_m2": 2.32, "asymmetry": 0.28}, "H1": {"Vzz_1e21_V_per_m2": 2.59, "asymmetry": 0.1, "isotope": "2H", "quadrupole_coupling_size_MHz": 0.179, "highest_NQR_line_MHz": 0.139}, "H2": {"Vzz_1e21_V_per_m2": 2.84, "asymmetry": 0.17, "isotope": "2H", "quadrupole_coupling_size_MHz": 0.197, "highest_NQR_line_MHz": 0.156}, "H3": {"Vzz_1e21_V_per_m2": 3.32, "asymmetry": 0.18, "isotope": "2H", "quadrupole_coupling_size_MHz": 0.229, "highest_NQR_line_MHz": 0.182}, "H4": {"Vzz_1e21_V_per_m2": 2.73, "asymmetry": 0.03, "isotope": "2H", "quadrupole_coupling_size_MHz": 0.189, "highest_NQR_line_MHz": 0.143}, "H5": {"Vzz_1e21_V_per_m2": 2.59, "asymmetry": 0.11, "isotope": "2H", "quadrupole_coupling_size_MHz": 0.179, "highest_NQR_line_MHz": 0.139}, "H6": {"Vzz_1e21_V_per_m2": 2.59, "asymmetry": 0.09, "isotope": "2H", "quadrupole_coupling_size_MHz": 0.179, "highest_NQR_line_MHz": 0.138}, "H7": {"Vzz_1e21_V_per_m2": 2.79, "asymmetry": 0.04, "isotope": "2H", "quadrupole_coupling_size_MHz": 0.193, "highest_NQR_line_MHz": 0.147}, "H8": {"Vzz_1e21_V_per_m2": 2.92, "asymmetry": 0.18, "isotope": "2H", "quadrupole_coupling_size_MHz": 0.202, "highest_NQR_line_MHz": 0.161}, "H9": {"Vzz_1e21_V_per_m2": 3.23, "asymmetry": 0.15, "isotope": "2H", "quadrupole_coupling_size_MHz": 0.223, "highest_NQR_line_MHz": 0.176}, "H10": {"Vzz_1e21_V_per_m2": 2.78, "asymmetry": 0.11, "isotope": "2H", "quadrupole_coupling_size_MHz": 0.192, "highest_NQR_line_MHz": 0.15}, "O1": {"Vzz_1e21_V_per_m2": -13.6, "asymmetry": 0.52, "isotope": "17O", "quadrupole_coupling_size_MHz": 8.42, "highest_NQR_line_MHz": 2.41}, "O2": {"Vzz_1e21_V_per_m2": -14.2, "asymmetry": 0.32, "isotope": "17O", "quadrupole_coupling_size_MHz": 8.77, "highest_NQR_line_MHz": 2.58}, "N1": {"Vzz_1e21_V_per_m2": -2.37, "asymmetry": 0.21, "isotope": "14N", "quadrupole_coupling_size_MHz": 1.17, "highest_NQR_line_MHz": 0.941}, "N2": {"Vzz_1e21_V_per_m2": -6.74, "asymmetry": 0.27, "isotope": "14N", "quadrupole_coupling_size_MHz": 3.33, "highest_NQR_line_MHz": 2.72}, "N3": {"Vzz_1e21_V_per_m2": -5.25, "asymmetry": 0.43, "isotope": "14N", "quadrupole_coupling_size_MHz": 2.59, "highest_NQR_line_MHz": 2.22}, "Cl": {"Vzz_1e21_V_per_m2": -1.62, "asymmetry": 0.04, "Vzz_axis": "at 90° to the line to its nearest atom, an H", "isotope": "35Cl", "quadrupole_coupling_size_MHz": 3.19, "highest_NQR_line_MHz": 1.6}}}, "structure": {"cell": {"a": 5.364, "b": 8.017, "c": 11.292, "alpha": 80.74, "beta": 85.17, "gamma": 72.57}, "sites": [["C", "2i", 0.0271, 0.0743, 0.1201], ["C", "2i", 0.0733, 0.214, 0.6024], ["C", "2i", 0.0655, 0.937, 0.2136], ["C", "2i", 0.1608, 0.7731, 0.4703], ["C", "2i", 0.2064, 0.7902, 0.8839], ["C", "2i", 0.3415, 0.9306, 0.6968], ["C", "2i", 0.3621, 0.3546, 0.2217], ["C", "2i", 0.3913, 0.7916, 0.7899], ["H", "2i", 0.0263, 0.3325, 0.646], ["H", "2i", 0.0571, 0.5237, 0.1294], ["H", "2i", 0.0531, 0.5968, 0.6015], ["H", "2i", 0.1787, 0.0742, 0.0503], ["H", "2i", 0.2517, 0.2063, 0.5469], ["H", "2i", 0.2408, 0.8256, 0.2191], ["H", "2i", 0.2431, 0.6832, 0.9583], ["H", "2i", 0.2869, 0.3778, 0.0433], ["H", "2i", 0.3683, 0.6184, 0.6096], ["H", "2i", 0.4773, 0.9397, 0.6218], ["O", "2i", 0.2912, 0.3989, 0.323], ["O", "2i", 0.3055, 0.867, 0.4381], ["N", "2i", 0.1195, 0.0631, 0.6976], ["N", "2i", 0.2005, 0.6461, 0.5648], ["N", "2i", 0.2333, 0.4281, 0.1228], ["Cl", "2i", 0.3256, 0.2975, 0.8661]], "relaxed_in": "r²SCAN+rVV10", "starting_structure": "a measured one from the Crystallography Open Database"}, "ground_state": {"method": "r²SCAN+rVV10", "program": "dft", "energy_above_hull_meV_per_atom": 186, "magnetic_order": "none"}, "notes_on_the_results": {"notes": ["By Löwdin's projections, Cl's p orbital along the axis of Vzz holds 1.95 electrons, and the two across it 1.89 each on average. These counts move charge from anions to cations, so they compare only between sites with like neighbours, and to about 0.03 electron. In our tests an imbalance of under 0.2 electron followed the gradient poorly."]}, "run_times": {"this_property": ["r²SCAN+rVV10 single point with electric field gradients (48 atoms, 96 k-points): 33 s on 16 vCPUs (AMD EPYC).", "r²SCAN+rVV10 single point (48 atoms, 96 k-points): 34 s on 16 vCPUs (AMD EPYC).", "Together these used 18 vCPU-minutes."]}}